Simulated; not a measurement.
{"formula": "In2CrF5", "space_group": "P-1", "property": "relaxed structure and formation energy", "method": {"name": "r²SCAN+U (U = 1 eV on Cr)", "program": "dft", "known_error": "On oxides and halides with a U in our tests, it missed measured formation enthalpies by 0.03 eV per atom and volumes by 1% on average. Its competing phases and elements may have used one too. Put on one zero, their energies agreed within 0.13 meV per atom in nine of ten, but about one magnetic run in fifty ended in another state."}, "notes": ["A learned potential took the relaxation's first steps, and DFT finished it. No distortion of lower symmetry was looked for, except any that an order of spins or orbitals brings, so the crystal may be unstable against one.", "The hull is built from a list of measured and predicted phases of these elements, in the same method. Most of those were relaxed by a learned potential and then loosely by DFT, which in a few left the potential's cell as it was.", "The energies of the metals with a U, and of O₂, F₂ and Cl₂, each have a shift that is fitted to measured formation enthalpies.", "In our tests on fluorides of Cr and Co, the method favoured the metal's higher valence by about 0.2 eV per metal atom, which bears on the energy above the hull.", "A label such as In1 counts that element's sites, in the structure's order.", "The formation energy is relative to tetragonal In, Cr's fitted energy and F₂'s fitted energy.", "Our list of phases has no other structure of this formula, so none was compared.", "In our tests on five chlorides and bromides, the gap in r²SCAN with a U was up to 1.5 eV too narrow. We have tested no fluoride, whose gap may be several eV too narrow.", "r²SCAN+U can choose the wrong magnetic order, or give one to a crystal that really has none."], "caution": "Some of these results are doubtful; see the notes after them.", "structure": {"cell": {"a": 5.46, "b": 7.249, "c": 7.869, "alpha": 112.44, "beta": 105.66, "gamma": 99.53}, "sites": [["In", "2i", 0.3159, 0.1091, 0.6674], ["In", "2i", 0.3806, 0.6386, 0.6809], ["Cr", "1a", 0, 0, 0], ["Cr", "1c", 0, 0.5, 0], ["F", "2i", 0.1353, 0.3819, 0.7964], ["F", "2i", 0.1384, 0.773, 0.0149], ["F", "2i", 0.1623, 0.1577, 0.2769], ["F", "2i", 0.3222, 0.1284, 0.982], ["F", "2i", 0.3377, 0.5576, 0.1966]], "relaxed_in": "r²SCAN+U (U = 1 eV on Cr)", "before_relaxation": {"source": "a guess, made by putting other elements into another crystal's structure, and relaxing or resizing it with learned potentials", "space_group": "P-1", "cell": {"a": 5.648, "b": 7.295, "c": 7.556, "alpha": 114.85, "beta": 108.84, "gamma": 96.96}, "sites": [["In", "2i", 0.3183, 0.116, 0.6399], ["In", "2i", 0.3501, 0.6599, 0.6751], ["Cr", "1a", 0, 0, 0], ["Cr", "1c", 0, 0.5, 0], ["F", "2i", 0.1338, 0.3781, 0.7875], ["F", "2i", 0.1338, 0.7718, 0.0215], ["F", "2i", 0.1931, 0.1807, 0.3014], ["F", "2i", 0.3023, 0.1043, 0.9682], ["F", "2i", 0.3411, 0.5631, 0.2158]]}}, "values": {"formation_energy_eV_per_atom": -2.455, "energy_above_hull_meV_per_atom": 9, "band_gap_eV": 0.87, "gap_is_direct": false, "least_direct_gap_eV": 0.93, "density_g_per_cm3": 4.73, "volume_Å3_per_atom": 16.52, "magnetic_order": "ferromagnetic", "kind_of_order_is_decided_in_this_method": false, "net_moment_μB_per_formula_unit": 3.0, "dimensions_of_bonding": 2, "is_polar": false, "nearest_neighbours_Å": {"Cr–F": 1.89, "In–F": 2.36}, "neighbours": {"In1": "3 F (1 at 2.36, 1 at 2.42 and 1 at 2.45 Å) [InF₃, with angles of 72, 75 and 96°]", "In2": "4 F at 2.42 to 2.68 Å [InF₄, all to one side, with angles of 64 to 143°; 1 more F at 3.16 Å]", "Cr1 and Cr2": "6 F at 1.89 to 1.95 Å [CrF₆ octahedron]", "F1": "1 Cr at 1.91 Å and 2 In at 2.36 and 2.68 Å", "F2": "2 Cr at 1.94 and 1.95 Å (137° apart)", "F3": "1 Cr at 1.89 Å and 1 In at 2.54 Å (Cr–F–In 102°)", "F4 and F5": "1 Cr at 1.92 Å and 2 In at 2.42 to 2.51 Å"}, "shortest_distances_of_other_pairs_Å": {"In–In": 3.38, "In–Cr": 3.47, "Cr–Cr": 3.62}, "lowest_mixture_of_other_formulas": [{"formula": "CrF3", "space_group": "R-3c", "share_of_atoms": 0.5, "formation_energy_eV_per_atom": -3.044, "structure_is_from": "the Materials Project"}, {"formula": "InF2", "space_group": "C2/c", "share_of_atoms": 0.375, "formation_energy_eV_per_atom": -2.512, "structure_is_from": "Alexandria"}, {"formula": "In", "share_of_atoms": 0.125}], "energy_above_that_mixture_meV_per_atom": 9}, "notes_on_the_results": {"notes": ["The lowest orders that were compared lie within 1 meV per magnetic atom of each other, so in this method the crystal would order only below about 10 K, if at all, unless other pairs of spins couple more strongly.", "Through its 3 F, In1 shares an edge with 1 In, and corners with 1 In (In–F–In 133°) and 3 Cr. Through its 4 F, In2 shares edges with 1 In and 1 Cr, and corners with 1 In (In–F–In 133°) and 2 Cr. Through its 6 F, Cr1 shares edges with 2 In, and corners with 2 In and 2 Cr (Cr–F–Cr 137°). Through its 6 F, Cr2 shares corners with 8 In and 2 Cr (Cr–F–Cr 137°).", "The strongest bonds, judged by their lengths, form layers, and the shortest contact between those is In–F at 3.13 Å.", "The magnetic order is undecided, since the lowest states are too close to rank with confidence.", "The gap depends on the order: in r²SCAN+U and on the same k-points, another state, with opposed spins and no net moment, has a gap that is 0.12 eV wider.", "Occupations of the d shells' natural orbitals, out of 1 for each spin, with U = 1 eV on Cr: Cr1, majority 0.98 × 3, 0.26, 0.23 and minority 0.21, 0.18, 0.09 × 2, 0.08; Cr2, majority 0.98 × 2, 0.97, 0.26, 0.23 and minority 0.21, 0.18, 0.09, 0.08 × 2.", "The band gap is indirect, from the zone-boundary point k = (0, 0, 0.5) to Γ. Both edges of the gap belong to the majority spin. The least direct gap within one spin lies at the zone-boundary point k = (0, 0, 0.5). Here k is in the reciprocal axes of the conventional cell."]}, "run_times": {"relaxation_and_ground_state": ["The learned potential PET-OMat, first guess at the structure, which DFT may not use (16 atoms): 12 s on 4 vCPUs (AMD EPYC).", "r²SCAN+U single point, 22 runs: from 10 s (16 atoms, 96 k-points, spin-polarised, light settings) to 40 s (16 atoms, 288 k-points, spin-polarised) on 16 vCPUs (AMD EPYC), summing to 6.9 min.", "r²SCAN+U relaxation, 9 runs (spin-polarised): from 14 s (16 atoms, 80 k-points, 2 steps) to 3.1 min (32 atoms, 120 k-points, 4 steps) on 16 vCPUs (AMD EPYC), summing to 10 min.", "r²SCAN+U single point with band energies, 2 runs (16 atoms, 240 k-points, spin-polarised): 38 s (bands at 30 k-points) and 65 s (bands at 295 k-points) on 16 vCPUs (AMD EPYC).", "Together these used 5.1 vCPU-hours."]}}